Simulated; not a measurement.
{"formula": "Cs3Nb2I9", "space_group": "P6_3/mmc", "property": "Bader charges", "method": {"name": "r²SCAN+rVV10, with Bader's analysis of the density", "program": "our DFT code", "known_error": "In our tests on over 100 crystals, our DFT code's and VASP's mean charges of an element differed by 0.01 e in the median, and by about 0.3 e at most, in perchlorates, where our DFT code's match a calculation with all the electrons."}, "notes": ["Sites are numbered by element in the order of the structure's list, and are given only where an element's atoms differ by 0.05 e or more.", "A Bader charge is not an oxidation state: in a salt it's usually smaller, and in an alloy it also counts how the atoms share the space.", "Our own script averages the atoms' charges, and gives any maximum of the density on a bond between two like atoms of a non-metal or metalloid to those atoms.", "The values leave out spin–orbit coupling.", "The remaining notes are on the crystal's structure and ground state.", "Without a U, the gap in r²SCAN+rVV10 of a compound with moments on an open d shell can be several times too narrow.", "r²SCAN+rVV10 can choose the wrong magnetic order, or give one to a crystal that really has none."], "values": {"mean_charges_e": {"Cs": 0.83, "Nb": 1.37, "I": -0.58}, "charges_of_unlike_sites_e": {"I1": -0.54, "I2": -0.6}, "mean_basin_volumes_Å3": {"Cs": 39.3, "Nb": 15.6, "I": 46.7}}, "structure": {"cell": {"a": 8.249, "c": 19.347}, "sites": [["Cs", "2b", 0, 0, 0.25], ["Cs", "4f", "1/3", "2/3", 0.0713], ["Nb", "4f", "1/3", "2/3", 0.6784], ["I", "6h", 0.492, 0.984, 0.25], ["I", "12k", 0.1716, 0.3432, 0.5919]], "relaxed_in": "r²SCAN+rVV10", "starting_structure": "a calculated one from the Materials Project"}, "ground_state": {"method": "r²SCAN+rVV10", "program": "our DFT code", "energy_above_hull_meV_per_atom": 0, "magnetic_order": "antiferromagnetic"}, "run_times": {"this_property": ["Our DFT code, r²SCAN+rVV10 single point with Bader charges (56 atoms, 36 k-points, spin-polarised): 4.1 min on 32 vCPUs (AMD EPYC)."]}}